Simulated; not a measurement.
{"subject": "Segregation of Ti to the coincidence interface of Ru(0001) with N-terminated TiN(111)", "series": ["Guests at the coincidence interface of Ru(0001) with N-terminated TiN(111), in which the guest changes", "Ti at the interfaces of Ru (hcp), in which the other material or the faces that meet changes"], "method": "Plane-wave PAW r²SCAN, at a cutoff of 510 eV, with no spin–orbit coupling, zero-point energy or entropy. The periodic cell has 187 sites and one guest for every 1.01 nm² of the interface, 10.8 Å from its images. Its size is fixed, and its second interface, whose atoms are held, is 12.3 Å away across the Ru. The learned potential PET-MAD proposed forms at the interface from 27 starts. r²SCAN relaxed 7 of those forms, mostly the likeliest to be lowest. The perfect crystal, in a cell of 96 sites, was searched likewise. The starts had the guest both on sites and in holes, and an atom that it replaces goes to the perfect crystal. A guest beside a vacancy wasn't tried, and a large one may lie lower there. Nor was it tried on the sites of the TiN or inside that, where it may lie lower. Relaxations ran to 0.015 eV/Å, looser than the program's default, on 4 k-points with a Gaussian smearing of 0.25 eV. Each energy is a single point on 27 k-points, at a smearing of 0.15 eV, with a search for lower electronic states, extrapolated to no smearing. In those the program solves a few k-points and interpolates to the rest, which isn't its default, and the search's trials take a coarser mesh. The other cells' meshes are about as dense. The other methods are such single points on r²SCAN's lowest structures, scaled to their own volume of Ru: PBEsol (480 eV, lengths × 0.9954) and RPBE (480 eV, lengths × 1.0116). Neighbours are an element's atoms up to 1.25 times as far as its nearest. A segregation energy is a form's energy less that of the guest's lowest form in the perfect crystal, so a negative one means that the interface binds it. Whether the guest would dissolve or precipitate isn't tested.", "known_errors": "In our tests on 6 cases at interfaces, twice the area moved the lowest segregation energy by 0.04 eV on average (8% of the mean size, and at most 0.11 eV), and the change in the work of separation by 0.07 eV on average (8% of the mean size, and at most 0.18 eV). Harder searches on other potentials found a form over 0.05 eV lower, in the bulk or at the interface, in none of 20 random cases, and on the faces in 4 of 20. None of those tests had a compound wire or SiO2. ", "lab_check": "Too few measurements could be compared to pass or fail our segregation energies at interfaces. Against the only one, a loosely measured enthalpy at Al's interface with Al₂O₃, r²SCAN bound the guest too weakly, by 57% of the measured size.", "clean_interface": {"method": "r²SCAN", "surface_cells_of_wire_and_partner": [16, 13], "angle_between_their_shortest_lattice_vectors_deg": 13.9, "wire_strain_percent": 0, "partner_principal_strains_percent": [0.3, 0.3], "wire_thickness_A": 12.3, "partner_thickness_A": 8.9, "wire_atoms_in_a_full_layer": 16, "wire_atoms_added_at_the_interface": 0, "wires_outer_layers": [{"atoms": 16, "spacing_from_the_partners_first_layer_A": 1.81}], "pairs_across_the_interface": {"Ru-N": {"shortest_A": 2.0, "within_2.6_A": {"pairs_per_nm2": 23.7, "mean_A": 2.21}}, "Ru-Ti": {"shortest_A": 2.84, "within_3.67_A": {"pairs_per_nm2": 36.5, "mean_A": 3.27}}}, "work_of_separation_J_m2": 2.63, "work_of_parting_one_layer_within_the_wire_J_m2": 5.77, "found_by": "learned potentials' searches over translations and the number of the wire's atoms, with the lowest forms relaxed in r²SCAN. The orientation and termination were chosen, and the interface was kept sharp."}, "in_the_perfect_crystal": [{"form": "in place of Ru", "r²SCAN": {"site_without_the_guest": {"neighbours": "12 Ru at a mean 2.67 Å", "Voronoi_volume_A3": 13.5}, "guest_to_neighbours_A": {"Ru": [2.66, 2.66, 2.66, 2.66, 2.66, 2.66, 2.72, 2.73, 2.73, 2.73, 2.73, 2.73]}, "guest_Voronoi_volume_A3": 13.8, "largest_move_of_the_host_A": 0.02, "guest_Bader_charge_e": 1.46}}], "at_the_interface": [{"form": "in place of Ru, 0.8 Å from the plane", "such_places_per_nm2": 2.96, "r²SCAN": {"site_without_the_guest": {"neighbours": "2 N at a mean 2.23 Å, 9 Ru at a mean 2.70 Å and 3 Ti at a mean 3.26 Å", "Voronoi_volume_A3": 12.6}, "guest_off_that_site_A": 0.43, "guest_to_neighbours_A": {"N": [2.06, 2.07, 2.24], "Ru": [2.66, 2.71, 2.72, 2.79, 2.88, 2.9, 2.91, 2.94, 2.95]}, "guest_Voronoi_volume_A3": 12.3, "largest_move_of_the_host_A": 0.23, "guest_Bader_charge_e": 1.65, "segregation_energy_eV": -2.16}}, {"form": "in place of Ru, 0.9 Å from the plane (the tightest site)", "such_places_per_nm2": 0.99, "r²SCAN": {"site_without_the_guest": {"neighbours": "3 N at a mean 2.43 Å, 9 Ru at a mean 2.67 Å and 1 Ti at a mean 2.84 Å", "Voronoi_volume_A3": 12.4}, "guest_off_that_site_A": 0.31, "guest_to_neighbours_A": {"N": [2.15, 2.16, 2.16], "Ti": [2.64], "Ru": [2.69, 2.69, 2.69, 2.77, 2.77, 2.77, 2.86, 2.86, 2.86]}, "guest_Voronoi_volume_A3": 12.0, "largest_move_of_the_host_A": 0.12, "guest_Bader_charge_e": 1.64, "segregation_energy_eV": -1.96}}, {"form": "in place of Ru, 0.9 Å from the plane", "such_places_per_nm2": 2.96, "r²SCAN": {"site_without_the_guest": {"neighbours": "2 N at a mean 2.34 Å and 9 Ru at a mean 2.66 Å", "Voronoi_volume_A3": 12.6}, "guest_off_that_site_A": 0.33, "guest_to_neighbours_A": {"N": [2.01, 2.14], "Ru": [2.65, 2.66, 2.68, 2.69, 2.79, 2.79, 2.81, 2.85, 2.92]}, "guest_Voronoi_volume_A3": 12.4, "largest_move_of_the_host_A": 0.17, "guest_Bader_charge_e": 1.62, "segregation_energy_eV": -1.5}}, {"form": "in place of Ru, 0.5 Å from the plane", "such_places_per_nm2": 2.96, "r²SCAN": {"site_without_the_guest": {"neighbours": "1 N at a mean 2.03 Å and 9 Ru at a mean 2.67 Å", "Voronoi_volume_A3": 12.9}, "guest_off_that_site_A": 0.67, "guest_to_neighbours_A": {"N": [1.96, 2.21, 2.26], "Ru": [2.56, 2.66, 2.78, 2.81, 2.87, 2.88, 2.88, 3.01, 3.04]}, "guest_Voronoi_volume_A3": 12.4, "largest_move_of_the_host_A": 0.35, "guest_Bader_charge_e": 1.64, "segregation_energy_eV": -1.45}}, {"form": "in place of Ru, 0.9 Å from the plane", "such_places_per_nm2": 2.96, "r²SCAN": {"site_without_the_guest": {"neighbours": "1 N at a mean 2.10 Å and 9 Ru at a mean 2.66 Å", "Voronoi_volume_A3": 12.7}, "guest_off_that_site_A": 0.45, "guest_to_neighbours_A": {"N": [2.01, 2.2, 2.42], "Ru": [2.57, 2.63, 2.68, 2.77, 2.78, 2.85, 2.87, 2.89, 2.93], "Ti": [2.71]}, "guest_Voronoi_volume_A3": 12.3, "largest_move_of_the_host_A": 0.2, "guest_Bader_charge_e": 1.63, "segregation_energy_eV": -1.44}}, {"form": "in place of Ru, 0.9 Å from the plane", "such_places_per_nm2": 2.96, "r²SCAN": {"site_without_the_guest": {"neighbours": "1 N at a mean 2.00 Å and 9 Ru at a mean 2.66 Å", "Voronoi_volume_A3": 12.8}, "guest_to_neighbours_A": {"N": [1.92]}, "guest_Voronoi_volume_A3": 13.1, "largest_move_of_the_host_A": 0.08, "guest_Bader_charge_e": 1.56, "segregation_energy_eV": -0.85}}, {"form": "in place of Ru, 2.9 Å from the plane (the roomiest site)", "such_places_per_nm2": 0.99, "r²SCAN": {"site_without_the_guest": {"neighbours": "12 Ru at a mean 2.68 Å and 1 N at a mean 3.62 Å", "Voronoi_volume_A3": 13.6}, "guest_to_neighbours_A": {"Ru": [2.68, 2.68, 2.68, 2.68, 2.7, 2.7, 2.7, 2.7, 2.71, 2.71, 2.71, 2.71], "N": [3.59]}, "guest_Voronoi_volume_A3": 13.9, "largest_move_of_the_host_A": 0.05, "guest_Bader_charge_e": 1.46, "segregation_energy_eV": -0.16}}], "lowest_form": {"segregation_energy_eV": {"r²SCAN": -2.16, "PBEsol": -2.3, "RPBE": -2.07}, "agreement": "The methods agree on the sign. In r²SCAN, PBEsol and RPBE the interface binds the guest. They span 0.23 eV, or 10% of the largest."}, "cohesion": {"method": "The cell is parted between its two materials by 13 Å of vacuum, with a dipole correction, and relaxed. The change in the work of separation is the guest's energy on the faces less that in its lowest form at the interface (Rice and Wang's measure), so a positive one strengthens it and a negative one embrittles it. This is ideal brittle parting, with no plasticity, and it matters only as far as the guest gathers there. r²SCAN relaxed 4 of the potential's forms on the faces. The two materials stay joined at the cell's second interface.", "lab_check": "This sort missed its lab check, of the sign of a guest's effect on adhesion. With the guest in the lowest form that counted on either face, r²SCAN (in some cases r²SCAN+rVV10) had the right sign in 12 of 13 cases where it lowers a measured adhesion, and in 6 of 11 where it raises one (3 of 11 before we found values on oxides' faces unsound, and stopped counting them). With the guest kept on the wire's face those were 9 of 13 and 9 of 11. Most of the measurements are loose, and a bare face can be far more reactive than a real one.", "with_the_guest_on_the_face_of_the_wire": {"form": "in place of Ru, 2.0 Å beneath the outermost plane of the face of Ru", "r²SCAN": {"site_without_the_guest": {"neighbours": "12 Ru at a mean 2.66 Å", "Voronoi_volume_A3": 13.2}, "guest_to_neighbours_A": {"Ru": [2.54, 2.54, 2.55, 2.7, 2.71, 2.71, 2.72, 2.72, 2.72, 2.72, 2.72, 2.72]}, "guest_Voronoi_volume_A3": 13.5, "largest_move_of_the_host_A": 0.03, "guest_Bader_charge_e": 1.47, "change_in_work_function_eV": -0.07, "segregation_energy_eV": -0.54}, "change_in_work_of_separation_eV_per_guest": {"r²SCAN": 1.62, "PBEsol": 1.83, "RPBE": 1.59}, "at_this_coverage": {"r²SCAN": {"J_m2": 0.26, "percent_of_the_clean_work": 9.7}}, "agreement": "The methods agree on the sign. In r²SCAN, PBEsol and RPBE it raises the work of this parting, which isn't the easiest. They span 0.24 eV, or 13% of the largest."}, "with_the_guest_on_the_face_of_the_other_material": {"form": "added, 1.1 Å beyond the outermost plane of the face of TiN", "r²SCAN": {"guest_to_neighbours_A": {"N": [1.85, 1.85, 1.85]}, "largest_move_of_the_host_A": 0.29, "guest_Bader_charge_e": 1.88, "change_in_work_function_eV": -2.1, "segregation_energy_eV": -2.76}, "change_in_work_of_separation_eV_per_guest": {"r²SCAN": -0.59, "PBEsol": -1.12, "RPBE": -0.49}, "at_this_coverage": {"r²SCAN": {"J_m2": -0.09, "percent_of_the_clean_work": -3.5}}, "agreement": "The methods agree on the sign. In r²SCAN, PBEsol and RPBE it lowers the work of separation of the interface. They span 0.63 eV, or 56% of the largest."}}, "structure": {"about": "The lowest form at the interface, relaxed in r²SCAN, in Å, from the guest outwards. The interface is normal to z.", "cell": [[10.817, 0.0, 0.0], [-5.409, 9.368, 0.0], [0.0, 0.0, 21.232]], "atoms": "Ti 0.00 0.00 0.00; N -0.21 1.67 1.18; N -1.05 -1.19 1.33; N 1.76 -0.47 1.31; Ru 2.61 0.00 -0.48; Ru -1.47 -2.24 -0.42; Ru 1.26 -2.37 -0.44; Ru 1.34 2.42 -0.35; Ru 1.23 -0.69 -2.51; Ru -1.44 2.49 -0.35; Ru -2.87 0.17 -0.43; Ti -1.52 0.46 2.45; Ru -1.43 -0.69 -2.48; Ru -0.10 1.62 -2.46; Ti 0.63 -1.72 2.40; Ti 1.46 1.24 2.39; N -3.16 0.94 1.43; N 0.20 0.00 3.68; N 1.02 -3.40 1.35; N 2.71 2.42 1.33; Ru -0.11 -3.04 -2.48; Ru 2.59 1.64 -2.49; Ru -2.78 1.65 -2.49; Ti -2.26 -2.42 2.40; Ti -0.67 3.35 2.36; Ti 3.48 -0.92 2.33; Ru -0.12 0.09 -4.61; Ru 3.97 -2.31 -0.49; Ru -0.09 -4.60 -0.41; Ru 3.95 2.40 -0.40; N -2.71 -0.73 3.71; N -1.87 2.15 3.68; N -3.95 -1.96 1.49; N -2.33 3.81 1.35; N -1.85 -4.09 1.35; Ru -4.14 -2.20 -0.48; N -0.62 -2.89 3.69; Ru 2.60 -3.04 -2.53; Ru 3.96 -0.71 -2.54; N 1.04 2.87 3.68; N 0.59 4.58 1.46; Ru -2.81 -3.04 -2.52; Ru -4.17 2.45 -0.44; Ru 1.25 3.96 -2.51; N 2.29 -2.18 3.70; N 3.10 0.71 3.68; Ru -1.44 3.97 -2.50; Ru -4.15 -0.69 -2.53; N 3.91 -2.63 1.48; Ti -4.39 -0.28 2.37; N 4.79 0.25 1.47; Ti -3.58 2.61 2.41; Ti -0.20 1.67 4.88; Ti -1.03 -1.23 4.91; Ti -0.21 -4.58 2.44; Ti 1.87 -0.50 4.89; Ti 2.27 4.11 2.39; Ti 2.68 -3.86 2.40; Ru 5.26 0.08 -0.48; Ru 1.23 -2.27 -4.64; Ru 2.59 0.08 -4.65; Ru -1.47 -2.25 -4.63; Ru -2.75 -4.57 -0.46; Ru 2.66 -4.63 -0.46; Ru 1.23 2.42 -4.63; Ru -1.46 2.43 -4.63; Ru -2.82 0.09 -4.64; Ti -3.12 0.96 4.91; Ti 1.03 -3.38 4.89; Ti 2.73 2.39 4.90; N -4.80 1.43 3.71; N -5.24 3.12 1.29; N -1.44 0.46 6.08; Ru -5.50 1.64 -2.51; Ru -4.16 3.99 -2.49; N 1.48 1.18 6.07; N 0.65 -1.70 6.10; Ru 3.94 -2.26 -4.65; Ru -0.12 -4.60 -4.62; Ru 3.94 2.43 -4.61; N 5.19 -1.45 3.74; Ti -3.93 -1.92 4.93; Ti -2.29 3.84 4.89; Ru 5.31 -3.04 -2.54; Ti -1.84 -4.12 4.90; Ru -4.17 2.43 -4.62; Ti 0.64 4.54 4.90; Ti 5.58 -3.12 2.36; Ti 3.96 -2.66 4.92; Ti 4.78 0.23 4.92; N -3.95 4.31 3.69; Ru 1.21 -0.68 -6.78; N -2.27 -2.42 6.11; N -0.61 3.36 6.07; Ru -0.14 1.65 -6.77; Ru -1.48 -0.70 -6.78; Ru 2.59 -4.60 -4.62; Ru 5.29 0.09 -4.64; Ru 5.41 -4.60 -0.46; N 3.56 -0.98 6.14; Ti -6.46 1.94 2.43; N 4.37 -4.34 3.71; Ru 2.56 1.66 -6.77; Ti 0.22 -0.03 7.43; Ru -0.14 -3.03 -6.79; N -3.53 2.63 6.10; Ru -2.84 1.64 -6.77; N -4.36 -0.27 6.14; N -0.19 -4.58 6.12; N 2.31 4.08 6.10; N 2.72 -3.86 6.11; Ti -5.19 3.13 4.90; Ru 3.92 -0.68 -6.78; Ru 2.56 -3.03 -6.80; Ti -1.83 2.17 7.43; Ti -0.57 -2.90 7.39; Ru 1.21 3.99 -6.78; Ti -2.68 -0.70 7.47; Ru -2.85 -3.04 -6.80; Ru -4.19 -0.70 -6.78; Ru -1.50 3.99 -6.78; Ti 1.10 2.85 7.43; Ti 2.31 -2.22 7.39; Ti 3.12 0.66 7.47; Ru -6.85 3.98 -2.49; Ru 5.30 -4.60 -4.64; Ru 6.64 -2.25 -4.64; N -0.17 1.66 8.29; N -1.02 -1.23 8.36; N 1.86 -0.54 8.36; N -6.87 3.59 3.69; Ru -0.15 0.10 -8.88; N 5.63 -3.13 6.14; Ti -4.78 1.45 7.39; Ru -5.54 1.65 -6.80; Ru -4.20 3.99 -6.79; N 7.29 -3.61 3.72; N -3.09 1.00 8.36; N -6.43 1.91 6.12; Ru 5.26 -3.03 -6.79; N 2.75 2.37 8.36; N 1.07 -3.40 8.51; Ru 2.56 0.11 -8.90; Ti 5.24 -1.46 7.52; Ru 1.20 -2.24 -8.93; Ru 1.19 2.44 -8.89; Ru -1.52 -2.26 -8.92; Ru -1.51 2.43 -8.89; Ru -2.86 0.08 -8.90; Ti -3.93 4.29 7.39; N -2.25 3.84 8.36; N 0.72 4.52 8.36; N -3.87 -1.97 8.51; N -1.82 -4.10 8.51; Ti 4.45 -4.35 7.47; N 3.94 -2.69 8.51; N 4.82 0.28 8.51; Ru 3.90 -2.23 -8.93; Ru 3.91 2.43 -8.92; Ru -0.16 -4.59 -8.93; Ru -4.21 2.43 -8.93; Ru 8.00 -4.60 -4.63; Ru 2.54 -4.57 -8.92; Ru 5.26 0.09 -8.93; Ru 1.26 -0.62 10.28; Ru -1.45 -0.74 10.27; Ru -0.17 1.66 10.29; N -5.18 3.11 8.51; Ru -6.90 4.00 -6.80; Ti -6.84 3.60 7.39; Ru -0.13 -3.03 10.25; Ru 2.54 1.75 10.27; Ru -2.86 1.57 10.28; Ru 2.50 -3.00 10.17; Ru 3.91 -0.59 10.23; Ru -2.88 -3.07 10.17; Ti 7.36 -3.61 7.39; Ru -4.16 -0.75 10.23; Ru 1.09 4.04 10.28; Ru -1.61 3.96 10.27; Ru 5.24 -4.58 -8.90; Ru 6.60 -2.26 -8.93; Ru -5.54 1.68 10.17; Ru -4.26 3.97 10.25; Ru 5.14 -3.05 10.23; Ru 7.95 -4.59 -8.93; Ru -6.95 4.04 10.25"}, "run_times": ["relaxations with the learned potential PET-MAD, which propose the guest's sites, 3 runs (96 to 187 atoms): 136 to 182 s each on 16 vCPUs (AMD EPYC, Intel Xeon).", "r²SCAN relaxation, 4 runs (96 to 97 atoms): 80 to 884 s each on 8 vCPUs (AMD EPYC, Intel Xeon).", "r²SCAN single point, with a search for lower electronic states, in the DFT code, 2 runs (96 atoms): 664 to 1,200 s each on 8 vCPUs (AMD EPYC).", "PBEsol stresses of the perfect crystal, for its lattice, in the DFT code (2 atoms): 13 s on 16 vCPUs (AMD EPYC).", "PBEsol single point, with a search for lower electronic states, in the DFT code, 2 runs (96 atoms): 517 to 578 s each on 8 vCPUs (AMD EPYC).", "RPBE stresses of the perfect crystal, for its lattice, in the DFT code (2 atoms): 13 s on 16 vCPUs (AMD EPYC).", "RPBE single point, with a search for lower electronic states, in the DFT code, 2 runs (96 atoms): 588 to 621 s each on 8 vCPUs (AMD EPYC).", "r²SCAN relaxation, 11 runs (187 to 188 atoms): 260 to 865 s each on 16 vCPUs (AMD EPYC, Intel Xeon).", "r²SCAN relaxation, 4 runs (187 atoms): 16 to 22 s each on one H200.", "r²SCAN single point, with a search for lower electronic states, in the DFT code (187 atoms): 1,886 s on 16 vCPUs (AMD EPYC).", "r²SCAN single point, with a search for lower electronic states, in the DFT code, 11 runs (187 to 188 atoms): 45 to 84 s each on one H200.", "PBEsol single point, with a search for lower electronic states, in the DFT code, 6 runs (187 to 188 atoms): 28 to 45 s each on one H200.", "RPBE single point, with a search for lower electronic states, in the DFT code, 6 runs (187 to 188 atoms): 39 to 40 s each on one H200."]}